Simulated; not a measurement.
{"what": "The passage of one Pd atom through graphene with a 21.8° tilt boundary of pentagons and heptagons.", "series": ["Metals through graphene with a 21.8° tilt boundary of pentagons and heptagons (the metal changes)", "Pd through openings in graphene (the opening changes)"], "method": "Plane-wave PAW DFT in our DFT code, with a smooth cutoff about 390 eV, Gaussian smearing of 0.05 eV, a dipole correction and a search for lower electronic states at each minimum and top. Structures, and every value that names no other method, are from r²SCAN+rVV10 on a shifted 2×2 k-mesh, at its own lattice constant. The values of HSE06+rVV10, rev-vdW-DF2, RPBE are single points at those structures, and not their own minima or saddles. HSE06's rVV10 has our DFT code's own fitted damping. RPBE has no dispersion. Each value under energies includes the change that r²SCAN+rVV10 gave on a shifted 4×4 k-mesh. The periodic cell is neutral, with one guest, and the sheet free-standing, with no substrate, metal film or field. Energies are static, with no zero-point or thermal terms, and with collinear spin and no spin–orbit coupling.", "search": "The learned potential PET-MAD-S 1.6 proposed the structures: it dropped the atom on up to ten spots of each face (or of one, where they're alike) and put it at 16 random places in the sheet, all within 2.3 Å of the defect's middle, and relaxed 14 ways through, of which 2 had their minima relaxed in DFT. The minima and tops given here were then relaxed in r²SCAN+rVV10, with every atom free and the cell fixed, the tops by a climbing elastic band. The atom was also dropped into the widest channel in r²SCAN+rVV10 itself. The path is the lowest over all those hops, which may be joined through copies by symmetry. Hops that looked far lower than the highest weren't climbed. No path was tried on which the atom stays behind in place of one of the sheet's, so a lower route may exist. The landings and the path were chosen on the coarser k-mesh. In choosing the deepest minimum, two more within 0.15 eV of the lowest were also compared on the finer one.", "lab_check": "The barriers are unchecked, as we found no measured one for a metal's passage through a known opening. Against related measurements, mostly on supported sheets or bulk crystals, r²SCAN+rVV10 missed two of our marks. Taking a top under the free atom's energy plus 0.3 eV as passable, it gave 4 of 5 reported outcomes (3 of them inferred with DFT's help), but not the only one that was blocked, Au at bilayer silica. For K on graphene it gave a binding 46% (0.46 eV) stronger, and a height just over 7% lower, than those on graphite, against marks of 25% and 7%. It met our marks on 6 bond lengths in graphene's holes (1.2% off on average; 4 are EXAFS fits of N-doped carbon powders) and on adatoms' sites and magnetism (5 of 6 right, but not Co's site).", "known_errors": "The search can miss a lower path or minimum. A second one, with other random starts and twice the effort, moved 5 of 58 random cases' barriers by over 0.1 eV: one down by 0.4 eV (53%), and four up by 8 to 14%. Another learned potential led DFT to a barrier over 0.1 eV lower in 2 of 27 (by 4 to 5%), and to such a deeper minimum in 1 of 28 (by 7% of its binding). Cells about twice as large moved 10 barriers by 0.05 eV on average (1.5% of their mean, but 45% of the smallest), and their binding energies by up to 7%, though the cases that depend most on the k-mesh weren't among them. In 4 cases VASP, on the same structures, differed by up to 0.02 eV in the barrier (at most 8%) and up to 0.13 eV in the binding energy (29% of that one).", "definitions": "A minimum counts if the guest has pulled none of the sheet's atoms from its place and lies within 3.1 Å of the defect's axis, or else only where no other was found. A landing is the lowest such one that an atom dropped from that side relaxed into, which can lie within the sheet, or at which the proposed paths stopped at over 0.5 Å from the middle on that side, if the way from there has the same top. A barrier is the path's top over that landing, so it leaves out the energy to get away again afterwards. The binding energy is the free atom's and the empty sheet's, less that of the deepest minimum that counts, which needn't lie on the path. A height is over the sheet's middle plane, as that lies about the atom. The solid metal is fcc Pd.", "empty_sheet": {"cell": "C96", "unstrained_lattice_constant_A": 2.455, "faces_are_alike": true, "widest_straight_channel_radius_to_the_nuclei_A": 1.54, "buckling_A": 0.11, "cell_moment_muB": {"r²SCAN+rVV10": 0.0, "HSE06+rVV10": 0.0, "rev-vdW-DF2": 0.0, "RPBE": 0.0}, "work_function_of_the_upper_face_eV": 4.41, "about": "The cell holds two opposed boundaries, 9.7 Å apart, and its sides were relaxed before the guest came."}, "free_atom_moment_muB": {"r²SCAN+rVV10": 0.0, "HSE06+rVV10": 0.0, "rev-vdW-DF2": 0.0, "RPBE": 0.0}, "outcome": "In r²SCAN+rVV10 the cell's moment is 0 μB at the upper landing and 2 at the top, so the barrier assumes that the spin changes freely on the way.", "energies": {"barrier_from_above_eV": {"r²SCAN+rVV10": 6.76, "HSE06+rVV10": 7.56, "rev-vdW-DF2": 6.39, "RPBE": 6.21}, "binding_energy_eV": {"r²SCAN+rVV10": 1.8, "HSE06+rVV10": 1.44, "rev-vdW-DF2": 1.55, "RPBE": 0.9}, "top_over_the_free_atom_eV": {"r²SCAN+rVV10": 4.96, "HSE06+rVV10": 6.12, "rev-vdW-DF2": 4.84, "RPBE": 5.32}, "deepest_minimum_over_the_solid_metal_eV": {"r²SCAN+rVV10": 2.64}, "top_over_the_solid_metal_eV": {"r²SCAN+rVV10": 9.4}, "deepest_minimum_over_an_adatom_on_the_perfect_sheet_eV": {"r²SCAN+rVV10": -0.28, "HSE06+rVV10": -0.25, "rev-vdW-DF2": -0.25, "RPBE": -0.24}, "top_over_an_adatom_on_the_perfect_sheet_eV": {"r²SCAN+rVV10": 6.48, "HSE06+rVV10": 7.31, "rev-vdW-DF2": 6.14, "RPBE": 5.97}}, "agreement": {"barrier_from_above": "The 4 functionals span 1.35 eV (20% of r²SCAN+rVV10's value), and agree on the sign.", "binding_energy": "The 4 functionals span 0.90 eV (50% of r²SCAN+rVV10's value), and agree on the sign.", "top_over_the_free_atom": "The 4 functionals span 1.28 eV (26% of r²SCAN+rVV10's value), and agree on the sign."}, "rates": {"about": "log₁₀ of the passages a second of an atom at the upper landing, by Arrhenius's law with an assumed, and not calculated, attempt frequency of 10¹³ per second. It leaves out getting away on the far side, and the atom's leaving by easier ways.", "at_100_C": {"r²SCAN+rVV10": -78.3, "HSE06+rVV10": -89.1, "rev-vdW-DF2": -73.3, "RPBE": -70.9, "spread_in_decades": 18.2}, "at_400_C": {"r²SCAN+rVV10": -37.6, "HSE06+rVV10": -43.6, "rev-vdW-DF2": -34.8, "RPBE": -33.5, "spread_in_decades": 10.1}}, "landing_from_above": {"height_A": 2.03, "nearest_neighbours_A": {"C": [2.13, 2.13]}, "guest_hirshfeld_moment_muB": 0.0, "guest_bader_charge_e": 0.24, "largest_move_of_a_sheet_atom_A": 0.15, "cell_moment_muB": {"r²SCAN+rVV10": 0.0, "HSE06+rVV10": 0.0, "rev-vdW-DF2": 0.0, "RPBE": 0.0}, "work_function_of_the_upper_face_eV": 4.13}, "top_of_the_path": {"height_A": 0.28, "nearest_neighbours_A": {"C": [1.93, 1.95, 1.97, 1.97, 2.1]}, "guest_hirshfeld_moment_muB": 0.24, "guest_bader_charge_e": 0.53, "sheet_bonds_opened": ["C–C from 1.44 to 2.76 Å", "C–C from 1.49 to 2.97 Å"], "largest_move_of_a_sheet_atom_A": 2.0, "cell_moment_muB": {"r²SCAN+rVV10": 1.96, "HSE06+rVV10": 2.0, "rev-vdW-DF2": 1.27, "RPBE": 1.45}, "about_the_moments": "On the finer k-mesh r²SCAN+rVV10 gives the cell 1.0 μB, so these moments, and the splitting of any levels, come partly from the coarser one.", "work_function_of_the_upper_face_eV": 4.77, "energy_of_bending_the_sheet_alone_eV": 11.61}, "path": {"about": "From above to below, in r²SCAN+rVV10, without the finer mesh. Energies count from the landing from above, and the images' include the smearing's entropy.", "steps": [{"minimum_eV": 0.0, "height_A": 2.03, "nearest_neighbours_A": {"C": [2.13, 2.13]}}, {"hop": "climbed", "top_eV": 6.77, "images_height_A": [2.03, 2.03, 2.02, 1.48, 0.28, -1.09, -1.95, -2.02, -2.03], "images_eV": [0.0, 0.05, 0.66, 4.37, 6.77, 5.83, 0.54, 0.06, 0.0], "images_cell_moment_muB": [0.0, 0.0, 0.0, 0.0, 2.0, 0.0, 0.0, 0.0, 0.0]}, {"minimum_eV": 0.0, "height_A": -2.03, "nearest_neighbours_A": {"C": [2.13, 2.13]}}], "crosses_this_far_from_the_axis_A": 0.4, "higher_paths_tops_eV": [7.01]}, "structures": {"about": "Cartesian positions in Å, from r²SCAN+rVV10, of the guest and of 24 of the sheet's atoms about its way.", "cell": [[13.051, 0.0, 0.0], [0.0, 19.346, 0.0], [0.0, 0.0, 14.0]], "empty": ["C -3.27 2.38 0.04", "C -2.78 1.10 0.05", "C -1.43 0.72 0.05", "C 0.95 1.38 0.04", "C -0.44 1.71 0.04", "C 1.84 2.52 0.03", "C -0.92 3.08 0.02", "C 3.74 -1.10 0.05", "C 3.26 2.38 0.04", "C 3.26 -2.38 0.04", "C -2.31 -3.41 0.02", "C 2.89 0.00 0.06", "C 1.50 0.00 0.05", "C 3.74 1.10 0.05", "C 1.84 -2.52 0.03", "C -0.44 -1.71 0.04", "C 0.95 -1.38 0.04", "C -0.92 -3.08 0.02", "C 0.00 -4.16 0.01", "C 1.38 -3.87 0.01", "C -1.43 -0.72 0.05", "C -3.64 0.00 0.06", "C -2.78 -1.10 0.05", "C -3.27 -2.38 0.04"], "landing_from_above": ["Pd 1.07 -0.69 2.16", "C -3.27 2.38 0.03", "C -2.78 1.11 0.03", "C -1.43 0.72 0.05", "C 0.94 1.41 0.12", "C -0.45 1.72 0.07", "C 1.84 2.53 0.11", "C -0.92 3.09 0.05", "C 3.74 -1.10 0.12", "C 3.26 2.38 0.13", "C 3.26 -2.38 0.06", "C -2.32 -3.41 0.01", "C 2.90 0.00 0.20", "C 1.50 0.01 0.19", "C 3.75 1.11 0.18", "C 1.85 -2.54 0.08", "C -0.46 -1.72 0.08", "C 0.94 -1.40 0.15", "C -0.92 -3.09 0.04", "C 0.00 -4.17 0.01", "C 1.38 -3.88 0.02", "C -1.43 -0.72 0.05", "C -3.64 0.00 0.02", "C -2.79 -1.10 0.02", "C -3.27 -2.38 0.01"], "top_of_the_path": ["Pd -0.04 -0.43 1.07", "C -3.19 2.34 -0.01", "C -2.63 1.09 0.38", "C -1.24 0.91 0.25", "C 1.03 1.66 -0.24", "C -0.39 1.92 -0.22", "C 1.93 2.68 -0.48", "C -0.89 3.21 -0.45", "C 3.62 -1.06 0.67", "C 3.32 2.42 -0.35", "C 3.18 -2.37 0.94", "C -2.41 -3.55 0.87", "C 2.83 0.12 0.31", "C 1.48 0.40 0.22", "C 3.75 1.14 -0.02", "C 1.80 -2.78 1.32", "C -0.61 -2.27 1.91", "C 0.83 -1.97 1.90", "C -1.04 -3.41 1.19", "C -0.05 -4.37 0.85", "C 1.35 -4.08 0.94", "C -1.60 -1.21 1.98", "C -3.50 0.00 0.79", "C -2.83 -1.19 1.33", "C -3.33 -2.45 0.94"]}, "run_times": ["relaxation with r²SCAN+rVV10 in our DFT code (2 atoms): 4 s on 8 vCPUs (AMD EPYC).", "starting structures, relaxed by the learned potential PET-MAD-S 1.6 (96 atoms): 95 s on 4 vCPUs (AMD EPYC).", "relaxation with r²SCAN+rVV10 in our DFT code (96 atoms): 37 s on 16 vCPUs (AMD EPYC).", "r²SCAN+rVV10 relaxations in our DFT code, with searches for lower electronic states, 8 runs (96 to 97 atoms): 43 to 465 s each on 16 vCPUs (AMD EPYC).", "a search for resting places and paths, by the learned potential PET-MAD-S 1.6 (97 atoms): 1,035 s on 8 vCPUs (Intel Xeon).", "r²SCAN+rVV10 climbing elastic band in our DFT code, with a search for lower electronic states at its top, 3 runs (97 atoms): 826 to 3,267 s each on 16 vCPUs (AMD EPYC).", "single points in our DFT code, with searches for lower electronic states, by r²SCAN+rVV10, rev-vdW-DF2, RPBE, 6 runs (1 to 97 atoms): 144 to 711 s each on 16 vCPUs (AMD EPYC, Intel Xeon 6975P-C).", "HSE06+rVV10 single point in our DFT code, started from r²SCAN+rVV10's, with searches for lower electronic states, 4 runs (1 to 97 atoms): 21 to 34 s each on one H200.", "single points in our DFT code, with searches for lower electronic states, by r²SCAN+rVV10 (96 atoms): 301 s on 16 vCPUs (AMD EPYC).", "r²SCAN+rVV10 relaxation of the solid metal in our DFT code (1 atoms): 17 s on 8 vCPUs (AMD EPYC)."]}